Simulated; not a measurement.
{"formula": "Ce2NpHfN6", "space_group": "P2_1/c", "property": "relaxed structure and formation energy", "method": {"name": "r²SCAN", "program": "dft", "known_error": "On compounds of Pa to Cm in our tests, with or without rVV10, it missed over 50 measured formation enthalpies by 0.07 to 0.08 eV per atom and 147 volumes by 2.2% on average."}, "notes": ["A learned potential took the relaxation's first steps, and DFT finished it. No distortion of lower symmetry was looked for, except any that an order of spins or orbitals brings, so the crystal may be unstable against one.", "The values with spin–orbit coupling rest on a further run, with no atom moved and the spins started along c. All the others leave it out. With Pa to Cm we haven't tested the coupling's effect on the formation energy against measurement, and it can differ much between functionals and between programs.", "The hull is built from a list of measured and predicted phases of these elements, in the same method. Most of those were relaxed by a learned potential and then loosely by DFT, which in a few left the potential's cell as it was.", "In our tests the cohesive energies of 22 transition metals missed by 0.4 eV per atom on average, and a compound carries its elements' errors in proportion.", "In our tests the cohesive energies of Th to Cm missed by up to 1 eV per atom.", "A label such as N1 counts that element's sites, in the structure's order.", "Our list of phases has no other structure of this formula, so none was compared.", "A partly filled 5f shell has several states in r²SCAN, and a calculation can end in one that is up to 0.1 eV per atom above the lowest, with another gap and another ranking of the magnetic orders.", "The moments on neptunium are the spins alone, without the orbital moment, which opposes the spin and is usually as large or larger. The real moments on neptunium, and their order, may be quite different, or they may vanish.", "Neptunium has no stable isotope, so this crystal is radioactive.", "With spin–orbit coupling a gap in r²SCAN is usually too narrow, so it needn't be nearer the real one than the gap without.", "r²SCAN can choose the wrong magnetic order, or give one to a crystal that really has none."], "caution": "Some of these results are doubtful; see the notes after them.", "structure": {"cell": {"a": 5.714, "b": 5.821, "c": 10.02, "beta": 124.51}, "sites": [["Ce", "4e", 0.2388, 0.0435, 0.7474], ["Np", "2a", 0, 0, 0], ["Hf", "2d", 0.5, 0, 0.5], ["N", "4e", 0.1308, 0.1974, 0.4362], ["N", "4e", 0.2375, 0.6901, 0.439], ["N", "4e", 0.3718, 0.0435, 0.2505]], "relaxed_in": "r²SCAN", "before_relaxation": {"source": "a calculated one from the Alexandria database", "space_group": "P2_1/c", "cell": {"a": 5.743, "b": 5.842, "c": 10.032, "beta": 124.69}, "sites": [["Ce", "4e", 0.2381, 0.0455, 0.7475], ["Np", "2a", 0, 0, 0], ["Hf", "2d", 0.5, 0, 0.5], ["N", "4e", 0.1328, 0.1994, 0.4368], ["N", "4e", 0.2364, 0.6912, 0.4402], ["N", "4e", 0.3679, 0.0426, 0.2491]]}}, "values": {"formation_energy_eV_per_atom": -1.586, "energy_above_hull_meV_per_atom": 22, "cohesive_energy_eV_per_atom": 6.33, "band_gap_eV": 0.99, "gap_is_direct": true, "least_direct_gap_eV": 0.99, "density_g_per_cm3": 9.43, "volume_Å3_per_atom": 13.73, "magnetic_order": "antiferromagnetic", "kind_of_order_is_decided_in_this_method": true, "net_moment_μB_per_formula_unit": 0.0, "formation_energy_with_spin_orbit_eV_per_atom": -1.618, "band_gap_with_spin_orbit_eV": 0.81, "dimensions_of_bonding": 3, "is_polar": false, "nearest_neighbours_Å": {"Np–N": 2.09, "Hf–N": 2.16, "Ce–N": 2.27}, "neighbours": {"Ce": "8 N at 2.27 to 2.98 Å, 4 Np at 3.35 to 3.77 Å and 4 Hf at 3.38 to 3.79 Å [2 more N at 3.50 to 3.54 Å]", "Np": "6 N (2 at 2.09, 2 at 2.15 and 2 at 2.20 Å) and 8 Ce at 3.35 to 3.77 Å [NpN₆ octahedron]", "Hf": "6 N (2 at 2.16, 2 at 2.19 and 2 at 2.20 Å) and 8 Ce at 3.38 to 3.79 Å [HfN₆ octahedron]", "N1": "1 Np at 2.15 Å, 1 Hf at 2.16 Å and 3 Ce (1 at 2.33, 1 at 2.75 and 1 at 2.95 Å)", "N2": "1 Np at 2.09 Å, 1 Hf at 2.20 Å and 3 Ce (1 at 2.36, 1 at 2.75 and 1 at 2.98 Å)", "N3": "1 Hf at 2.19 Å, 1 Np at 2.20 Å and 2 Ce at 2.27 and 2.52 Å"}, "lowest_mixture_of_other_formulas": [{"formula": "Ce3NpN6", "space_group": "R-3", "share_of_atoms": 0.556, "formation_energy_eV_per_atom": -1.542, "structure_is_from": "Alexandria"}, {"formula": "CeHf3N5", "space_group": "Cmcm", "share_of_atoms": 0.3, "formation_energy_eV_per_atom": -1.927, "structure_is_from": "our own calculations"}, {"formula": "Np16N25", "space_group": "R3", "share_of_atoms": 0.114, "formation_energy_eV_per_atom": -1.52, "structure_is_by_analogy": true}, {"formula": "N2", "space_group": "Pa-3", "share_of_atoms": 0.031, "formation_energy_eV_per_atom": -0.016, "structure_is_from": "the Materials Project"}], "energy_above_that_mixture_meV_per_atom": 22}, "notes_on_the_results": {"notes": ["Through its 8 N, Ce shares faces with 1 Np and 1 Hf, edges with 4 Ce, 2 Np and 2 Hf, and corners with 6 Ce, 1 Np and 1 Hf. Through its 6 N, Np shares faces with 2 Ce, edges with 4 Ce, and corners with 2 Ce and 6 Hf. Through its 6 N, Hf shares faces with 2 Ce, edges with 4 Ce, and corners with 2 Ce and 6 Np.", "The formation energy is relative to fcc Ce, α-Np, hcp Hf and N₂ molecules.", "Its gap is called direct or indirect in the zone of the magnetic cell, which is twice as large as the crystal's primitive cell and folds its bands. r²SCAN puts the filled 5f levels of neptunium too high and the empty ones too low, so the real gap may be much wider than r²SCAN's.", "Its band edges weren't searched for again with spin–orbit coupling, so its gap with that may be too wide."]}, "run_times": {"relaxation_and_ground_state": ["The learned potential PET-OMat, first guess at the structure, which DFT may not use (20 atoms): 10 s on 4 vCPUs (Intel Xeon).", "r²SCAN single point, 4 runs (20 atoms): from 30 s (48 k-points, light settings) to 3.3 min (36 k-points, spin-polarised) on 4 vCPUs, summing to 8.0 min.", "r²SCAN single point, 19 runs (spin-polarised): from 33 s (40 atoms, 24 k-points, light settings) to 6.3 min (40 atoms, 80 k-points) on 16 vCPUs, summing to 41 min.", "r²SCAN relaxation (20 atoms, 72 k-points, spin-polarised, 9 steps): 3.7 min on 16 vCPUs (Intel Xeon).", "r²SCAN single point with band energies, 3 runs (40 atoms, spin-polarised): from 2.2 min (24 k-points, bands at 15 k-points) to 6.4 min (80 k-points, bands at 95 k-points) on 16 vCPUs (Intel Xeon), summing to 14 min.", "r²SCAN+SOC single point with band energies (40 atoms, 24 k-points, bands at 15 k-points): 23 min on 16 vCPUs (Intel Xeon).", "Together these used 22 vCPU-hours."]}}